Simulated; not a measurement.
{"formula": "Sc6As2S", "space_group": "C2/m", "property": "electric field gradients and quadrupole couplings", "method": {"name": "r²SCAN", "program": "dft", "known_error": "In our tests on 74 crystals, none a known magnet or with a U, 83 quadrupole couplings lay typically 10% from the measured ones, but small ones can be far off, and in four salts with nearly degenerate d orbitals Fe's Mössbauer splittings were mostly 1.6 to 3 times too large."}, "notes": ["The gradients are for atoms at rest. Vzz is the tensor's principal value of largest size. A coupling is the size of eQVzz/h, for the isotope's tabulated quadrupole moment Q (Stone, IAEA, INDC(NDS)-0833, 2021). A site's number counts its element's sites in the structure's order.", "The gradients are those of the magnetic state, whose order, uneven filling of the orbitals or slight distortion can give a site a gradient or an asymmetry that the structure's symmetry forbids. Where it makes a site's atoms differ, the largest is given. An NQR line leaves out the hyperfine field of that order, which would split it."], "caution": "Some of these results are doubtful; see the notes after them.", "structure": {"cell": {"a": 11.254, "b": 3.751, "c": 8.665, "beta": 90.43}, "sites": [["Sc", "4i", 0.0657, 0, 0.2757], ["Sc", "4i", 0.3574, 0, 0.0586], ["Sc", "4i", 0.3571, 0, 0.4474], ["As", "4i", 0.2516, 0, 0.7507], ["S", "2a", 0, 0, 0]], "relaxed_in": "r²SCAN", "starting_structure": "a calculated one from the Alexandria database"}, "values": {"sites": {"Sc1": {"Vzz_1e21_V_per_m2": 2.34, "asymmetry": 0.21, "isotope": "45Sc", "quadrupole_coupling_size_MHz": 12.5, "highest_NQR_line_MHz": 2.66}, "Sc2": {"Vzz_1e21_V_per_m2": 0.61, "asymmetry": 0.26, "isotope": "45Sc", "quadrupole_coupling_size_MHz": 3.26, "highest_NQR_line_MHz": 0.694}, "Sc3": {"Vzz_1e21_V_per_m2": -0.8, "asymmetry": 0.26, "isotope": "45Sc", "quadrupole_coupling_size_MHz": 4.27, "highest_NQR_line_MHz": 0.908}, "As": {"Vzz_1e21_V_per_m2": -5.55, "asymmetry": 0.39, "Vzz_axis": "along b", "isotope": "75As", "quadrupole_coupling_size_MHz": 41.7, "highest_NQR_line_MHz": 21.4}, "S": {"Vzz_1e21_V_per_m2": -1.74, "asymmetry": 0.49, "isotope": "33S", "quadrupole_coupling_size_MHz": 2.92, "highest_NQR_line_MHz": 1.51}}}, "ground_state": {"method": "r²SCAN", "program": "dft", "energy_above_hull_meV_per_atom": 3, "magnetic_order": "antiferromagnetic", "kind_of_order_is_decided_in_this_method": false}, "notes_on_the_results": {"notes": ["By Löwdin's projections, As's p orbital along the axis of Vzz holds 1.40 electrons, and the two across it 1.38 each on average. These counts move charge from anions to cations, so they compare only between sites with like neighbours, and to about 0.03 electron. In our tests an imbalance of under 0.2 electron followed the gradient poorly.", "At Sc1, Sc2, Sc3 and S, a coarser mesh of k-points may change the gradient by up to a quarter, or by 0.04 × 10²¹ V/m² where it is small.", "The remaining notes are on the crystal's structure and ground state.", "The magnetic order is undecided, since the lowest states are too close to rank with confidence. DFT often gives a metal weak moments that the real one lacks, so this one's may not be real."]}, "run_times": {"this_property": ["r²SCAN single point with electric field gradients, 2 runs (18 atoms, spin-polarised): 56 s (240 k-points) and 1.9 min (480 k-points) on 16 vCPUs (AMD EPYC).", "r²SCAN single point (18 atoms, 288 k-points, spin-polarised): 82 s on 16 vCPUs (AMD EPYC).", "Together these used 67 vCPU-minutes."]}}